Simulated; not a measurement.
{"formula": "CaMg(CO3)2", "space_group": "R-3", "property": "the volume at which its energy is least, and the bulk modulus", "method": {"name": "AFQMC on the volume, starting from the crystal as relaxed in r²SCAN", "program": "Our DFT code; VASP 6.6.1", "by_quantity": ["bulk modulus: AFQMC, under hydrostatic pressure; in a supercell of 10 atoms, carried to the infinite crystal by the RPA", "volume: AFQMC; in a supercell of 10 atoms, carried to the infinite crystal by the RPA"], "in_general": "Auxiliary-field quantum Monte Carlo (AFQMC), without a constraint, in a supercell of up to 168 electrons, carried to the infinite crystal by Hartree–Fock and the random-phase approximation (RPA). It takes three volumes, without vibrations. For twelve simple crystals its volumes lay 0.9% above the measurements in Goldzak et al. (2022) on average, and r²SCAN's 1.2%. Its bulk moduli missed by 2% (at most 8%), and r²SCAN's by 3%. Our DFT code does the random walk, with harder atomic datasets than a ground state's, at their own cutoff. VASP gives Hartree–Fock and the RPA. Our own scripts choose the supercells, extrapolate in the basis and the k-mesh, and add the parts.", "caveats": ["Our DFT code calculated the energy by auxiliary-field quantum Monte Carlo (AFQMC) at 9.63, 10.64 and 11.76 Å³ per atom, in a supercell of 10 atoms at one k-point, with a basis made from PBEsol's orbitals. VASP carried it to the infinite crystal by the random-phase approximation (RPA) on Hartree–Fock orbitals. The cell's shape changes as it does under a slight pressure in r²SCAN. At each volume, r²SCAN relaxed the atoms.", "The errors are judged from the walk's noise, and from our tests on other crystals against measurements and in larger supercells."]}, "notes": ["Our DFT code calculated the energy by auxiliary-field quantum Monte Carlo (AFQMC) at 9.63, 10.64 and 11.76 Å³ per atom, in a supercell of 10 atoms at one k-point, with a basis made from PBEsol's orbitals. VASP carried it to the infinite crystal by the random-phase approximation (RPA) on Hartree–Fock orbitals. The cell's shape changes as it does under a slight pressure in r²SCAN. At each volume, r²SCAN relaxed the atoms.", "The errors are judged from the walk's noise, and from our tests on other crystals against measurements and in larger supercells. The curve's shape is r²SCAN's: the volume takes only its slope from AFQMC, and the bulk modulus its curvature too."], "structure": {"cell": {"a": 4.81, "c": 15.938}, "sites": [["Ca", "3a", 0, 0, 0], ["Mg", "3b", 0, 0, 0.5], ["C", "6c", 0, 0, 0.2427], ["O", "18f", 0.0344, 0.2827, 0.2437]], "relaxed_in": "r²SCAN", "starting_structure": "a measured one from the Crystallography Open Database"}, "values": {"volume_by_AFQMC_in_Å³_per_atom": 10.66, "correction_by_AFQMC_to_the_volume_in_%": 0.2, "bulk_modulus_by_AFQMC_in_GPa": 96}, "notes_on_the_results": {"notes": ["Volume by AFQMC: 10.66 ± 0.12 Å³ per atom, with the atoms at rest, which is 0.2% larger than r²SCAN's 10.64. The difference is no more than the error, so it doesn't settle which volume is the larger.", "Bulk modulus by AFQMC: 96 ± 8 GPa, at that volume. On the same path r²SCAN gives 94 GPa, at its own volume.", "From the smallest volume to the largest, AFQMC's energy changes by −8 meV per atom, and r²SCAN's by −5. Of AFQMC's, Hartree–Fock gives −33, the RPA's correlation 38 and the walk −12.", "Found in the same way, and set against r²SCAN's, the volume with Hartree–Fock alone is about 2% larger, and with the RPA on Hartree–Fock orbitals it is about 1% smaller."], "on_the_method": {"uncertainty_of_the_calculation": {"bulk modulus": "8.0 GPa", "volume": "0.12 Å³ per atom"}}}, "run_times": {"this_calculation": ["Our DFT code, PBEsol ground state (10 atoms, 3×3×3 k-mesh): 2 s on 4 vCPUs (Intel Xeon).", "Our DFT code, r²SCAN relaxation in a fixed cell, 5 runs (10 atoms, 432 k-points): from 9 s (5 steps) to 32 s (6 steps) on 16 vCPUs (AMD EPYC), summing to 84 s.", "Our DFT code, free-projection AFQMC energy with its PBEsol orbitals, 3 runs (10 atoms, 1 k-point, 54 correlated electrons, 176 orbitals): from 3.6 min (statistical error of 0.7 meV per atom) to 12 min (statistical error of 0.8 meV per atom) on 32 vCPUs (Intel Xeon), summing to 26 min."]}}